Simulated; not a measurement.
{"formula": "AgAlCr4S8", "space_group": "F-43m", "property": "orbital make-up of the electronic states", "method": {"name": "r²SCAN, with Löwdin's projections of the states", "program": "our DFT code", "known_error": "In our tests on 61 crystals, our DFT code and VASP agreed within 0.05 eV on a centre and 1 point on a share nine times in ten, but another choice of orbitals often changes a share by 10 to 60% of itself, and typically moves a centre by 0.1 eV, or by 0.3 for an early metal's d and 0.7 for a metal's p."}, "notes": ["Our DFT code projects the states on free atoms' orbitals, made orthogonal by Löwdin's method, and our own script averages over energy, so counts and shares are approximate.", "A shell's centre is the mean energy of the middle 80% of its filled states, over all its element's atoms, and its marks are the means around their 10% and 90% points. Its count includes its share of the bonds, so a formally empty shell has one too.", "Energies are from the valence-band top, and states are counted down to −12 eV, or −17 for Al 3p, Cr 3d and S 3p. A shell may have gaps between its marks, so its centre is a mean and needn't be a level. Weight in a distant band can pull a mark far out, and the centre too.", "The shares of the highest filled and the lowest empty state are means over any states that are degenerate with them. Those within 0.3 eV can differ, since a flatter band nearby can outweigh that state.", "The rest of the states lies in shells that aren't named, such as most elements' outer s, or in no orbital, as between the atoms. Most metals' empty p shells aren't projected on, so their neighbours' counts and shares take in part of that weight.", "The remaining notes are on the crystal's structure and ground state.", "r²SCAN can choose the wrong magnetic order, or give one to a crystal that really has none."], "caution": "The crystal's structure or ground state is in some doubt; see the notes after the results.", "structure": {"cell": {"a": 10.09}, "sites": [["Ag", "4a", 0, 0, 0], ["Al", "4c", 0.25, 0.25, 0.25], ["Cr", "16e", 0.628, 0.628, 0.628], ["S", "16e", 0.3816, 0.3816, 0.3816], ["S", "16e", 0.8607, 0.8607, 0.8607]], "relaxed_in": "r²SCAN", "starting_structure": "a calculated one from the Materials Project"}, "values": {"filled_shells": {"Ag 4d": {"electrons_per_atom": 9.7, "centre_eV": -3.31, "lower_mark_eV": -4.8, "upper_mark_eV": -1.2}, "Al 3p": {"electrons_per_atom": 1.6, "centre_eV": null, "lower_mark_eV": null, "upper_mark_eV": -2.2}, "Cr 3d": {"electrons_per_atom": 4.7, "centre_eV": -2.04, "lower_mark_eV": -5.2, "upper_mark_eV": -0.6}, "S 3p": {"electrons_per_atom": 4.7, "centre_eV": -3.09, "lower_mark_eV": -5.2, "upper_mark_eV": -0.8}}, "shares_within_0.3_eV_of_the_valence_band_top_percent": {"S 3p": 58, "Cr 3d": 25, "Ag 4d": 12, "the rest": 4}, "shares_within_0.3_eV_of_the_conduction_band_bottom_percent": {"Cr 3d": 59, "S 3p": 23, "Al 3p": 4, "Ag 4d": 1, "the rest": 14}, "shares_of_the_highest_filled_state_percent": {"S 3p": 50, "Cr 3d": 35, "Ag 4d": 11, "the rest": 4}, "shares_of_the_lowest_empty_state_percent": {"Cr 3d": 70, "S 3p": 10, "the rest": 20}}, "ground_state": {"method": "r²SCAN", "program": "our DFT code", "energy_above_hull_meV_per_atom": 0, "magnetic_order": "antiferromagnetic"}, "notes_on_the_results": {"notes": ["Part of Al 3p lies far down, among the s bands, which pull its lower mark down to −13.1 eV, and can pull its centre too, which comes out at −7.09 eV, so neither is given as a value.", "The remaining notes are on the crystal's structure and ground state.", "In its magnetic order, a distortion strains the crystal by up to 0.2%, which is averaged out in the structure that is given.", "Without a U, the gap in r²SCAN of a compound with moments on an open d shell can be several times too narrow."]}, "run_times": {"this_property": ["Our DFT code, r²SCAN single point with density of states (28 atoms, 48 k-points, 384-point k-mesh for the density of states, spin-polarised): 2.7 min on 16 vCPUs (AMD EPYC)."]}}